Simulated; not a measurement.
{"formula": "Y3Rh7As4", "space_group": "C2/m", "property": "Bader charges", "method": {"name": "r²SCAN, with Bader's analysis of the density", "program": "our DFT code", "known_error": "In our tests on over 100 crystals, our DFT code's and VASP's mean charges of an element differed by 0.01 e in the median, and by about 0.3 e at most, in perchlorates, where our DFT code's match a calculation with all the electrons."}, "notes": ["Sites are numbered by element in the order of the structure's list, and are given only where an element's atoms differ by 0.05 e or more.", "A Bader charge is not an oxidation state: in a salt it's usually smaller, and in an alloy it also counts how the atoms share the space.", "Our own script averages the atoms' charges, and gives any maximum of the density on a bond between two like atoms of a non-metal or metalloid to those atoms.", "Electrons between the atoms, as in an electride, count as an atom's unless the density has a maximum there."], "values": {"mean_charges_e": {"Y": 1.75, "Rh": -0.52, "As": -0.41}, "charges_of_unlike_sites_e": {"Rh1": -0.6, "Rh2": -0.5, "Rh3": -0.49, "Rh4": -0.53}, "mean_basin_volumes_Å3": {"Y": 14.0, "Rh": 17.9, "As": 17.1}}, "structure": {"cell": {"a": 15.236, "b": 4.025, "c": 9.336, "beta": 124.69}, "sites": [["Y", "2a", 0, 0, 0], ["Y", "4i", 0.3319, 0, 0.3372], ["Rh", "2c", 0, 0, 0.5], ["Rh", "4i", 0.1668, 0, 0.4245], ["Rh", "4i", 0.3021, 0, 0.9586], ["Rh", "4i", 0.4914, 0, 0.7208], ["As", "4i", 0.1092, 0, 0.8295], ["As", "4i", 0.3333, 0, 0.7287]], "relaxed_in": "r²SCAN", "starting_structure": "a calculated one from the Alexandria database"}, "ground_state": {"method": "r²SCAN", "program": "our DFT code", "energy_above_hull_meV_per_atom": 0, "magnetic_order": "none"}, "run_times": {"this_property": ["Our DFT code, r²SCAN single point with Bader charges (14 atoms, 384 k-points): 24 s on 16 vCPUs (AMD EPYC)."]}}